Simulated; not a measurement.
{"formula": "MgCrPt6", "space_group": "P4/mmm", "property": "orbital make-up of the electronic states", "method": {"name": "r²SCAN, with Löwdin's projections of the states", "program": "our DFT code", "known_error": "In our tests on 61 crystals, our DFT code and VASP agreed within 0.05 eV on a centre and 1 point on a share nine times in ten, but another choice of orbitals often changes a share by 10 to 60% of itself, and typically moves a centre by 0.1 eV, or by 0.3 for an early metal's d and 0.7 for a metal's p."}, "notes": ["Our DFT code projects the states on free atoms' orbitals, made orthogonal by Löwdin's method, and our own script averages over energy, so counts and shares are approximate.", "A shell's centre is the mean energy of the middle 80% of its filled states, over all its element's atoms, and its marks are the means around their 10% and 90% points. Its count includes its share of the bonds, so a formally empty shell has one too.", "Energies are from the Fermi level, and states are counted down to −12 eV, or −17 for Cr 3d. A shell may have gaps between its marks, so its centre is a mean and needn't be a level. Weight in a distant band can pull a mark far out, and the centre too.", "Densities of states are of both spins, and are converged to about 5%, except beside narrow peaks and in dips. Those at the Fermi level are averaged over about 0.1 eV, so beside a steep edge they take in its tail.", "The rest of the states lies in shells that aren't named, such as most elements' outer s, or in no orbital, as between the atoms. Most metals' empty p shells aren't projected on, so their neighbours' counts and shares take in part of that weight.", "These states are calculated without spin–orbit coupling, which would split Pt 5d.", "The remaining notes are on the crystal's structure and ground state.", "r²SCAN can give a metal moments that are too large, or that the real one lacks, and can choose the wrong order."], "values": {"filled_shells": {"Cr 3d": {"electrons_per_atom": 4.9, "centre_eV": -2.1, "lower_mark_eV": -5.3, "upper_mark_eV": -0.3}, "Pt 5d": {"electrons_per_atom": 9.0, "centre_eV": -3.51, "lower_mark_eV": -5.9, "upper_mark_eV": -1.1}}, "states_at_the_fermi_level_per_eV_per_atom": 1.15, "mean_states_per_eV_per_atom_in_ranges_from_the_fermi_level": {"−1.5 to 0 eV": 0.93, "−0.3 to 0 eV": 0.96, "0 to 0.3 eV": 0.93, "0 to 1.5 eV": 0.43}, "shares_at_the_fermi_level_percent": {"Pt 5d": 67, "Cr 3d": 27, "the rest": 6}, "states_at_the_fermi_level_per_eV_per_atom_of_its_element": {"Cr 3d": 2.46, "Pt 5d": 1.03}}, "structure": {"cell": {"a": 3.908, "c": 7.845}, "sites": [["Mg", "1a", 0, 0, 0], ["Cr", "1b", 0, 0, 0.5], ["Pt", "1c", 0.5, 0.5, 0], ["Pt", "1d", 0.5, 0.5, 0.5], ["Pt", "4i", 0, 0.5, 0.254]], "relaxed_in": "r²SCAN", "starting_structure": "a calculated one from the Open Quantum Materials Database"}, "ground_state": {"method": "r²SCAN", "program": "our DFT code", "energy_above_hull_meV_per_atom": 0, "magnetic_order": "antiferromagnetic"}, "notes_on_the_results": {"notes": ["Within 1.5 eV of the Fermi level the density of states, per eV and atom and averaged over about 0.1 eV, is highest (1.15) at the Fermi level. Within 1.5 eV of the Fermi level it is lowest (0.13) at the upper end of that range."]}, "run_times": {"this_property": ["Our DFT code, r²SCAN single point with density of states (16 atoms, 243 k-points, 1,445-point k-mesh for the density of states, spin-polarised): 40 s on 16 vCPUs (AMD EPYC)."]}}